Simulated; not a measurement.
{"formula": "Ca(NH3)2Br2", "space_group": "C2/m", "property": "refractive index and optical absorption", "method": {"name": "r²SCAN+rVV10 by independent particles, moved to HSE06's gap, without excitons, local fields, phonons or spin–orbit coupling", "program": "dft", "known_error": "In our tests on 54 crystals with direct gaps over 1.2 eV, it missed the refractive index measured below the gap by 3% on average, while Abbe numbers were about a quarter too high, and absorption near the edge was often only half the measured."}, "notes": ["Local fields would lower the index and the absorption most for light polarised perpendicular to its chains.", "The onsets rest on HSE06's gap, which is too narrow in such halides, and leave out excitons, which lower a real edge and so take back part of that error. In our tests on five, that gap lay from 1.5 eV under the measured edge of absorption to 0.3 above it.", "The remaining notes are on the crystal's structure and ground state.", "The gap in r²SCAN+rVV10 is typically 20 to 30% too narrow, by our tests."], "caution": "Some of these results are doubtful; see the notes after them.", "values": {"refractive_index_at_long_wavelengths": 1.62, "electronic_permittivity": 2.62, "refractive_index_at_589_nm": 1.64, "refractive_index_at_589_nm_by_polarisation": {"at 48° from a": 1.6, "along b": 1.65, "at 41° from c": 1.67}, "birefringence_at_long_wavelengths": 0.07, "birefringence_at_589_nm": 0.074, "abbe_number": 41, "onset_of_direct_absorption_at_1_per_μm_eV": 5.78, "onset_above_band_gap_eV": 0.06, "onset_of_direct_absorption_at_10_per_μm_eV": 6.61, "direct_absorption_at_589_nm_per_μm": 0, "efficiency_of_an_ideal_solar_cell_0.5_μm_thick_by_direct_absorption_percent": 0.0}, "structure": {"cell": {"a": 13.221, "b": 4.265, "c": 6.014, "beta": 96.8}, "sites": [["Ca", "2a", 0, 0, 0], ["N", "4i", 0.1306, 0, 0.327], ["H", "4i", 0.2013, 0, 0.2751], ["H", "8j", 0.1276, 0.1888, 0.4298], ["Br", "4i", 0.3891, 0, 0.19]], "relaxed_in": "r²SCAN+rVV10", "starting_structure": "a guess, made by putting other elements into another crystal's structure, and relaxing or resizing it with learned potentials"}, "ground_state": {"method": "r²SCAN+rVV10", "program": "dft", "energy_above_hull_meV_per_atom": 0, "magnetic_order": "none"}, "notes_on_the_results": {"notes": ["Every transition is moved up by 0.80 eV, which makes the least direct gap 5.73 eV, as in HSE06. That is also its band gap.", "The transition across r²SCAN+rVV10's least direct gap, at Γ, is allowed: its Kane energy 2|p|²/m is 2.60 eV, as a mean over polarisations.", "Some polarisation reaches 1 per μm at 5.73 eV, and at 6.12 eV all of them do, a spread of 0.38 eV. The first polarisation lies at 43° from c and the last along b, 90° apart.", "Up to 13 eV, the mean ε₂, smoothed by 0.1 eV, has peaks of 3.5 at 8.0 eV and 3.9 at 9.2 eV.", "Spin–orbit coupling, which is left out, narrows the band gap by 0.06 eV, and may move the onsets by as much."]}, "run_times": {"this_property": ["HSE06 single point with band energies (11 atoms, 36 k-points, bands at 4 k-points): 9 s on 16 vCPUs (AMD EPYC).", "r²SCAN+rVV10 single point with independent-particle optics (11 atoms, 120 k-points, 60-point k-mesh for the optics, 61 bands, k·p interpolation between the k-points): 35 s on 4 vCPUs (AMD EPYC).", "r²SCAN+rVV10 single point with independent-particle optics (11 atoms, 120 k-points, 1 k-point for the optics, 28 empty bands): 18 s on 4 vCPUs (AMD EPYC).", "Together these used 5.9 vCPU-minutes."]}}